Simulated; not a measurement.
{"formula": "Ca3In3Ga", "space_group": "C2/m", "property": "orbital make-up of the electronic states", "method": {"name": "r²SCAN, with Löwdin's projections of the states", "program": "our DFT code", "known_error": "In our tests on 61 crystals, our DFT code and VASP agreed within 0.05 eV on a centre and 1 point on a share nine times in ten, but another choice of orbitals often changes a share by 10 to 60% of itself, and typically moves a centre by 0.1 eV, or by 0.3 for an early metal's d and 0.7 for a metal's p."}, "notes": ["Our DFT code projects the states on free atoms' orbitals, made orthogonal by Löwdin's method, and our own script averages over energy, so counts and shares are approximate.", "A shell's centre is the mean energy of the middle 80% of its filled states, over all its element's atoms, and its marks are the means around their 10% and 90% points. Its count includes its share of the bonds, so a formally empty shell has one too.", "Energies are from the Fermi level, and states are counted down to −17 eV. A shell may have gaps between its marks, so its centre is a mean and needn't be a level. Weight in a distant band can pull a mark far out, and the centre too.", "Densities of states are of both spins, and are converged to about 5%, except beside narrow peaks and in dips. Those at the Fermi level are averaged over about 0.1 eV, so beside a steep edge they take in its tail.", "The rest of the states lies in shells that aren't named, such as most elements' outer s, or in no orbital, as between the atoms. Most metals' empty p shells aren't projected on, so their neighbours' counts and shares take in part of that weight.", "The empty d shell of Ca is projected on for the shares, and not for the counts.", "The d shell of Ca is wide enough to take in part of the neighbours' states, so its weight at the Fermi level can be too high.", "These states are calculated without spin–orbit coupling, which would split In 5p."], "values": {"filled_shells": {"In 5s": {"electrons_per_atom": 1.3, "centre_eV": -5.37, "lower_mark_eV": -7.7, "upper_mark_eV": -2.2}, "In 5p": {"electrons_per_atom": 2.7, "centre_eV": -1.85, "lower_mark_eV": -5.6, "upper_mark_eV": -0.3}, "Ga 4s": {"electrons_per_atom": 1.2, "centre_eV": -6.42, "lower_mark_eV": -8.7, "upper_mark_eV": -2.7}, "Ga 4p": {"electrons_per_atom": 2.7, "centre_eV": -2.53, "lower_mark_eV": -6.3, "upper_mark_eV": -0.5}}, "states_at_the_fermi_level_per_eV_per_atom": 0.42, "mean_states_per_eV_per_atom_in_ranges_from_the_fermi_level": {"−1.5 to 0 eV": 0.57, "−0.3 to 0 eV": 0.53, "0 to 0.3 eV": 0.31, "0 to 1.5 eV": 0.51}, "shares_at_the_fermi_level_percent": {"In 5p": 49, "Ca 3d": 33, "Ga 4p": 10, "In 5s": 3, "the rest": 4}, "states_at_the_fermi_level_per_eV_per_atom_of_its_element": {"Ca 3d": 0.32, "In 5s": 0.029, "In 5p": 0.47, "Ga 4s": 0.011, "Ga 4p": 0.3}}, "structure": {"cell": {"a": 11.563, "b": 4.45, "c": 16.067, "beta": 108.43}, "sites": [["Ca", "4i", 0.0222, 0, 0.3824], ["Ca", "4i", 0.1082, 0, 0.9221], ["Ca", "4i", 0.2412, 0, 0.2352], ["In", "4i", 0.3512, 0, 0.4648], ["In", "4i", 0.388, 0, 0.9222], ["In", "4i", 0.4753, 0, 0.7668], ["Ga", "4i", 0.2714, 0, 0.6181]], "relaxed_in": "r²SCAN", "starting_structure": "a calculated one from the Alexandria database"}, "ground_state": {"method": "r²SCAN", "program": "our DFT code", "energy_above_hull_meV_per_atom": 43, "magnetic_order": "none"}, "notes_on_the_results": {"notes": ["Within 1.5 eV of the Fermi level the density of states, per eV and atom and averaged over about 0.1 eV, is highest (0.74) at +1.00 eV. Within 1.5 eV of the Fermi level it is lowest (0.28) at +0.25 eV."]}, "run_times": {"this_property": ["Our DFT code, r²SCAN single point with density of states, 2 runs (14 atoms, 9×9×9 k-mesh, 16×16×16 k-mesh for the density of states): 4.5 to 4.7 min each on 16 vCPUs (AMD EPYC).", "Of these, the runs added for the analysis of the shells (methods run: r²SCAN) used 71 vCPU-minutes.", "Of these, the runs added for the analysis of the Fermi level (methods run: r²SCAN) used 76 vCPU-minutes.", "A calculation may also rest on runs that weren't added for it."]}}